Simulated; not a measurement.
{"title": "Si₂H₆(g) → SiH₃* + SiH₃*, at the two atoms of one dimer (bare Si and bare Si) on otherwise H-covered Si₀.₅Ge₀.₅(001)-2×1", "sort": "dissociative adsorption", "process": "epitaxy on Si₀.₅Ge₀.₅ from the vapour, or its doping, pretreatment or contamination", "equation": "Si₂H₆(g) → SiH₃* + SiH₃*", "surface": "H-covered Si₀.₅Ge₀.₅(001)-2×1: rows of dimers, eight to a cell. Each dangling bond bears H, except at the reacting site. The site is the two atoms of one dimer (Si and Si), which are bare. What it costs to uncover a site isn't counted. In the equation, * marks a group on the surface.", "molecules": ["disilane"], "series": [{"series": "dissociative adsorption, as the crystal changes (reaction: Si₂H₆(g) → SiH₃* + SiH₃*; face: (001)-2×1; cover of the other sites: H; site: the two atoms of one dimer)", "what_changes": "the crystal", "here": "Si₀.₅Ge₀.₅, at the two atoms of one dimer (bare Si and bare Si)"}, {"series": "dissociative adsorption, as the strain changes (reaction: Si₂H₆(g) → SiH₃* + SiH₃*; crystal: Si₀.₅Ge₀.₅; face: (001)-2×1; cover of the other sites: H; at the two atoms of one dimer (bare Si and bare Si))", "what_changes": "the strain", "here": "none"}, {"series": "dissociative adsorption, as the reaction changes (crystal: Si₀.₅Ge₀.₅; face: (001)-2×1; cover of the other sites: H; at the two atoms of one dimer (bare Si and bare Si))", "what_changes": "the reaction", "here": "Si₂H₆(g) → SiH₃* + SiH₃*"}], "method": {"slab": "The slab has 7 atomic layers, and was built at the weighted mean of the r²SCAN+rVV10 lattice constants of Si and Ge. Its atoms are in one fixed random arrangement, apart from the site's, and other arrangements would give other values. Its lowest two layers are held, as is the underside's ending of H. The top's reconstruction and cover were chosen, and weren't tested against others. For this record DFT relaxed all but the 64 held atoms of the slab's 158 (Ge₅₅Si₅₇H₄₆), in a periodic cell of 15.69 by 15.69 Å at 90° (2.46 nm²) that is 27.5 Å high.", "dft": "Plane-wave PAW DFT in our DFT code, with a cutoff of 510 eV (around which the plane waves fade out), the single k-point (0.25, 0.25), Gaussian smearing of 0.02 eV and a dipole correction. Each gas is one molecule in a box, at the same cutoff. Structures were converged on r²SCAN+rVV10's own forces, to 0.03 eV/Å unless a doubt says otherwise, by our optimiser, in which a learned potential only chooses the next point. Each energy is then a single point with a search for lower electronic states, magnetic ones included. The values in HSE06-D3(BJ), rev-vdW-DF2, RPBE and ωB97M-V are such single points on r²SCAN+rVV10's structures, and not those methods' own minima or saddles. RPBE has no dispersion term, so can put a state that dispersion binds, as it does a large adsorbed molecule, far too high.", "search": "Paths were searched with the potential PET-MAD (PET-MAD-S 1.6, learned from r²SCAN without spin), with D3(BJ) added. From 2 choices of reacting atoms it relaxed 111 poses with the bonds half made, tried to climb from 19 of them to saddles, and drove the bonds from 10 other starts, and found 9 paths, repeats included. 5 of the lowest paths were then tried in DFT. The record gives one that runs downhill from the gas if there is one, and otherwise the lowest, preferring those without side reactions. Each saddle has a negative curvature in DFT, and was followed down on both sides. A lower path, or another reaction altogether, may exist. Any barrier between the gas and the path's start wasn't searched for in DFT.", "zero_point_terms": "They are harmonic, from the vibrations of 14 atoms at and around the reacting bonds, with all the others held. Each is for r²SCAN+rVV10's own states, and needn't suit a method whose value is between others.", "warnings": "The optimiser's points go through the program's interface for dynamics, which can warn of a trajectory's energy whenever the search jumps to an unrelated structure. A real change of electronic state at a given structure shows against its single point, and is then listed as a doubt."}, "known_errors": ["This sort of step missed our check against measurements. Against 3 measured activation energies of hydrides' and HCl's sticking on Si(001) and Ge(001), with zero-point terms added and the lowest of our mechanisms for each, r²SCAN+rVV10 was off by 0.33 eV on average (98% of their mean size), and too low in each. On the same structures the error was 0.26 eV (77%) in HSE06-D3(BJ), 0.21 eV (62%) in rev-vdW-DF2, 0.19 eV (57%) in RPBE. An apparent activation energy of sticking is only a rough measure of the saddle's energy from the gas.", "In 94 random steps of this kind, a second search with two to four times the tries found a path more than 0.1 eV lower, or one with no barrier, in 6, where barriers averaged 1.0 eV. Six slower ones hadn't ended, and neither search can find a mechanism that wasn't among its routes.", "On our structures, mostly of non-metals, VASP's single points repeated 133 of r²SCAN+rVV10's barriers to 0.008 eV on average (1% of their mean size), and 159 reaction energies to 0.012 eV (1%). A finer k-mesh moved such values by under 0.01 eV on average (under 1%), and by 0.17 eV at most.", "Energies are electronic ones, extrapolated to no smearing, with no zero-point, thermal or entropy terms and no spin–orbit coupling. They hold for this slab and coverage, and the slab's size wasn't varied for this case."], "reacting_bonds": {"site_and_mechanism": "SiH₃ goes to a surface Si atom and SiH₃ to the other", "bonds_to_form": ["Si159–Si11", "Si160–Si12"], "bonds_to_break": ["Si159–Si160"]}, "outcome": "One saddle was found on the path.", "values": [{"quantity": "barrier", "definition": "The energy of the saddle less that of the adsorbed complex. The path itself starts 0.12 eV above the latter, and no barrier between those two was calculated.", "eV": {"r²SCAN+rVV10": 0.44, "HSE06-D3(BJ)": 0.39, "rev-vdW-DF2": 0.44, "RPBE": 0.52, "ωB97M-V": 0.47}, "agreement": "The slab's 4 methods with dispersion span 0.08 eV, or 18% of r²SCAN+rVV10's value.", "zero_point_term_to_add_eV": {"r²SCAN+rVV10": 0.01}}, {"quantity": "saddle's energy from the gas", "definition": "The energy of the saddle less that of the reactants apart. It's negative where the saddle lies below the gas's level.", "eV": {"r²SCAN+rVV10": 0.0, "HSE06-D3(BJ)": -0.23, "rev-vdW-DF2": 0.01, "RPBE": 0.83, "ωB97M-V": -0.12}, "agreement": "The slab's 4 methods with dispersion lie on both sides of zero, and span 0.24 eV.", "zero_point_term_to_add_eV": {"r²SCAN+rVV10": 0.03}}, {"quantity": "reverse barrier", "definition": "The energy of the saddle less that of the path's end.", "eV": {"r²SCAN+rVV10": 2.64, "HSE06-D3(BJ)": 2.59, "rev-vdW-DF2": 2.41, "RPBE": 2.66, "ωB97M-V": 2.66}, "agreement": "The slab's 4 methods with dispersion span 0.25 eV, or 9% of r²SCAN+rVV10's value.", "zero_point_term_to_add_eV": {"r²SCAN+rVV10": -0.01}}, {"quantity": "largest rise", "definition": "Each method's own largest rise from one state to a later one, between the reactants and the products, among the states that it calculated. In r²SCAN+rVV10 it's from the adsorbed complex to the saddle.", "eV": {"r²SCAN+rVV10": 0.44, "HSE06-D3(BJ)": 0.39, "rev-vdW-DF2": 0.44, "RPBE": 0.83, "ωB97M-V": 0.47}, "agreement": "The slab's 4 methods with dispersion span 0.08 eV, or 18% of r²SCAN+rVV10's value.", "zero_point_term_to_add_eV": {"r²SCAN+rVV10": 0.01}}, {"quantity": "adsorption energy", "definition": "The energy of the adsorbed complex less that of the reactants apart. It's negative where the gas binds, before it reacts. Only places near the reacting sites were searched.", "eV": {"r²SCAN+rVV10": -0.43, "HSE06-D3(BJ)": -0.63, "rev-vdW-DF2": -0.44, "RPBE": 0.31, "ωB97M-V": -0.58}, "agreement": "The slab's 4 methods with dispersion agree on the sign, and span 0.20 eV, or 47% of r²SCAN+rVV10's value. RPBE, without dispersion, has the opposite sign to r²SCAN+rVV10.", "zero_point_term_to_add_eV": {"r²SCAN+rVV10": 0.02}}, {"quantity": "reaction energy", "definition": "The energy of the path's end less that of the reactants apart. It's negative where the step releases energy. The product is the minimum in which this path ends, and may not be the lowest.", "eV": {"r²SCAN+rVV10": -2.64, "HSE06-D3(BJ)": -2.82, "rev-vdW-DF2": -2.4, "RPBE": -1.83, "ωB97M-V": -2.77}, "agreement": "The slab's 4 methods with dispersion agree on the sign, and span 0.42 eV, or 16% of r²SCAN+rVV10's value. RPBE, without dispersion, has the same sign as r²SCAN+rVV10.", "zero_point_term_to_add_eV": {"r²SCAN+rVV10": 0.04}}], "rate_constants": {"about": "log₁₀ of rates in s⁻¹ over one saddle at one site, by harmonic transition-state theory. Each takes its method's energies, and r²SCAN+rVV10's quantum vibrations of the atoms that the zero-point terms cover, with those under 50 cm⁻¹ raised to that. The spread is that of the methods with dispersion. It isn't the whole error, since tunnelling, other paths, anharmonic motion and the other atoms' entropy are left out. None is given where a barrier is too low for the theory, or from a molecule that the method binds by under 3kT. They haven't been checked against measurements, and aren't rates of growth or etching.", "tables": [{"of": "From the gas over the saddle. It's for a free site and an ideal gas at 1 Torr, and holds while adsorbed molecules mostly desorb again. None is given where they would mostly fill the site.", "rates": [{"celsius": 400, "log10_per_second": {"r²SCAN+rVV10": 1.0, "HSE06-D3(BJ)": 2.8, "rev-vdW-DF2": 1.0, "RPBE": -5.1, "ωB97M-V": 1.9}, "spread_in_decades": 1.8}, {"celsius": 600, "log10_per_second": {"r²SCAN+rVV10": 1.2, "HSE06-D3(BJ)": 2.6, "rev-vdW-DF2": 1.2, "RPBE": -3.5, "ωB97M-V": 1.9}, "spread_in_decades": 1.4}, {"celsius": 800, "log10_per_second": {"r²SCAN+rVV10": 1.4, "HSE06-D3(BJ)": 2.5, "rev-vdW-DF2": 1.4, "RPBE": -2.5, "ωB97M-V": 2.0}, "spread_in_decades": 1.1}, {"celsius": 1000, "log10_per_second": {"r²SCAN+rVV10": 1.6, "HSE06-D3(BJ)": 2.5, "rev-vdW-DF2": 1.5, "RPBE": -1.7, "ωB97M-V": 2.0}, "spread_in_decades": 1.0}]}, {"of": "From the adsorbed complex over the saddle. The molecule can desorb instead, so this doesn't rank gases by how readily they react.", "rates": [{"celsius": 400, "log10_per_second": {"r²SCAN+rVV10": 8.7, "HSE06-D3(BJ)": 9.0, "rev-vdW-DF2": 8.7, "RPBE": null, "ωB97M-V": 8.5}, "spread_in_decades": 0.5}, {"celsius": 600, "log10_per_second": {"r²SCAN+rVV10": 9.5, "HSE06-D3(BJ)": 9.7, "rev-vdW-DF2": 9.4, "RPBE": null, "ωB97M-V": 9.3}, "spread_in_decades": 0.4}, {"celsius": 800, "log10_per_second": {"r²SCAN+rVV10": 10.0, "HSE06-D3(BJ)": 10.2, "rev-vdW-DF2": 9.9, "RPBE": null, "ωB97M-V": 9.8}, "spread_in_decades": 0.4}, {"celsius": 1000, "log10_per_second": {"r²SCAN+rVV10": 10.3, "HSE06-D3(BJ)": 10.5, "rev-vdW-DF2": 10.3, "RPBE": null, "ωB97M-V": 10.2}, "spread_in_decades": 0.3}]}, {"of": "Backwards from the path's end over the saddle.", "rates": [{"celsius": 400, "log10_per_second": {"r²SCAN+rVV10": -7.8, "HSE06-D3(BJ)": -7.4, "rev-vdW-DF2": -6.1, "RPBE": -8.0, "ωB97M-V": -8.0}, "spread_in_decades": 1.9}, {"celsius": 600, "log10_per_second": {"r²SCAN+rVV10": -3.3, "HSE06-D3(BJ)": -3.0, "rev-vdW-DF2": -2.0, "RPBE": -3.4, "ωB97M-V": -3.4}, "spread_in_decades": 1.4}, {"celsius": 800, "log10_per_second": {"r²SCAN+rVV10": -0.5, "HSE06-D3(BJ)": -0.2, "rev-vdW-DF2": 0.6, "RPBE": -0.6, "ωB97M-V": -0.6}, "spread_in_decades": 1.2}, {"celsius": 1000, "log10_per_second": {"r²SCAN+rVV10": 1.5, "HSE06-D3(BJ)": 1.7, "rev-vdW-DF2": 2.4, "RPBE": 1.4, "ωB97M-V": 1.4}, "spread_in_decades": 1.0}]}]}, "notes": ["HSE06-D3(BJ)'s values are less sure, since the program warned of the adsorbed complex (dispersion reference change)."], "states": {"about": "All of these are r²SCAN+rVV10's, unless a key names another method. An atom's number is its place in the cell, and a bonded neighbour is any atom within about 1.3 times the sum of the covalent radii, which at a saddle can be a mere contact. Energies count from the surface before the step, with any arriving gas far away. An imaginary wavenumber is from DFT's curvature along a direction that the optimiser's model gave, so its size is a lower limit. Stiff vibrations are the harmonic ones above 1300 cm⁻¹, of the atoms around the reacting bonds alone. Bader's charges are left out where their basins were doubtful, and on a slab with covalent bonds between like atoms, where their signs can mislead. Löwdin's are on another scale, and are too positive by the electrons that their orbitals miss, as their mean shows. A slab's gap and edges are those of the whole thin slab at its k-points, surface states and underside included, so they aren't the material's own. Those points omit Γ, so they can overstate even the slab's gap, and serve only to compare states. Where a molecule has no bound empty level, its LUMO is a state of its box. The dipole is the whole cell's, and is positive where its positive end is on top.", "in_order": [{"state": "the surface before the step", "is": "a minimum", "bonded_neighbours_Å": {"Si11": "Si12 2.30, Si27 2.38, Ge23 2.43", "Si12": "Si11 2.30, Ge24 2.36, Ge28 2.37"}, "loewdin_charges_e": {"Si11": -0.12, "Si12": 0.25, "mean of all atoms": 0.03}, "gap_eV": {"r²SCAN+rVV10": 1.22, "HSE06-D3(BJ)": 1.59}, "band_edges_from_the_vacuum_eV": {"r²SCAN+rVV10": {"highest_filled": -5.06, "lowest_empty": -3.83}, "HSE06-D3(BJ)": {"highest_filled": -5.22, "lowest_empty": -3.63}}, "dipole_e_Å": 0.14}, {"state": "the arriving gas", "is": "a molecule of Si₂H₆", "lengths_Å": {"Si159–Si160": 2.34}, "stiff_vibrations_per_cm": [2209, 2214, 2215, 2216, 2224, 2225], "bonded_neighbours_Å": {"Si159": "H164 1.48, H165 1.48, H166 1.48, Si160 2.34", "Si160": "H163 1.48, H162 1.48, H161 1.48, Si159 2.34"}, "loewdin_charges_e": {"Si159": 0.4, "Si160": 0.4, "mean of all atoms": 0.05}, "homo_lumo_gap_eV": {"r²SCAN+rVV10": 7.19, "HSE06-D3(BJ)": 7.45}}, {"state": "the adsorbed complex", "is": "a minimum off the path, the lowest that was found with the gas whole, which may lie at another site", "energy_eV": -0.43, "lengths_Å": {"Si159–Si160": 2.34, "H166–Si11": 1.86, "Si159–Si11": 3.18}, "stiff_vibrations_per_cm": [1836, 2215, 2220, 2231, 2234, 2240], "bonded_neighbours_Å": {"Si11": "H166 1.86, Si27 2.36, Si12 2.37, Ge23 2.40", "Si159": "H164 1.48, H165 1.48, H166 1.55, Si160 2.34", "Si160": "H162 1.48, H163 1.48, H161 1.48, Si159 2.34", "H166": "Si159 1.55, Si11 1.86"}, "loewdin_charges_e": {"Si11": 0.26, "Si159": 0.48, "Si160": 0.4, "H166": -0.08, "mean of all atoms": 0.03}, "gap_eV": {"r²SCAN+rVV10": 1.38, "HSE06-D3(BJ)": 1.78}, "dipole_e_Å": 0.43, "other_bonds_since_the_reactants": "Si11–H166 formed"}, {"state": "the path's start", "is": "a minimum", "energy_eV": -0.31, "lengths_Å": {"Si159–Si11": 3.82, "Si160–Si12": 4.45, "Si159–Si160": 2.34}}, {"state": "the saddle", "is": "a saddle", "energy_eV": 0.0, "lengths_Å": {"Si159–Si11": 2.85, "Si160–Si12": 3.34, "Si159–Si160": 2.45}, "angles_deg": {"Si160–Si159–Si11": 63, "Si159–Si160–Si12": 111}, "imaginary_wavenumber_per_cm": 131, "stiff_vibrations_per_cm": [2106, 2196, 2219, 2234, 2242, 2274], "bonded_neighbours_Å": {"Si11": "Si27 2.37, Si12 2.42, Si160 2.79, Si159 2.85, Ge23 2.41", "Si12": "Si11 2.42, Ge28 2.44, Ge24 2.44", "Si159": "H164 1.48, H166 1.48, H165 1.49, Si160 2.45, Si11 2.85", "Si160": "H161 1.48, H162 1.48, H163 1.50, Si159 2.45, Si11 2.79"}, "loewdin_charges_e": {"Si11": 0.19, "Si12": -0.13, "Si159": 0.43, "Si160": 0.44, "mean of all atoms": 0.03}, "gap_eV": {"r²SCAN+rVV10": 1.23, "HSE06-D3(BJ)": 1.65}, "dipole_e_Å": 0.34}, {"state": "the path's end", "is": "a minimum", "energy_eV": -2.64, "lengths_Å": {"Si159–Si11": 2.34, "Si160–Si12": 2.33, "Si159–Si160": 4.1}, "stiff_vibrations_per_cm": [2196, 2197, 2204, 2206, 2209, 2212], "bonded_neighbours_Å": {"Si11": "Si159 2.34, Si27 2.37, Si12 2.41, Ge23 2.41", "Si12": "Si160 2.33, Si11 2.41, Ge28 2.40, Ge24 2.40", "Si159": "H166 1.49, H165 1.49, H164 1.49, Si11 2.34", "Si160": "H161 1.49, H163 1.49, H162 1.49, Si12 2.33"}, "loewdin_charges_e": {"Si11": 0.03, "Si12": 0.06, "Si159": 0.4, "Si160": 0.4, "mean of all atoms": 0.03}, "gap_eV": {"r²SCAN+rVV10": 1.91, "HSE06-D3(BJ)": 2.32}, "dipole_e_Å": 0.19}]}, "structures": {"about": "Positions in Å of the reacting groups and the atoms that hold them, with the vacuum along +z. The slab is periodic in its plane, so two bonded atoms may be printed a cell apart. The minima and saddles are r²SCAN+rVV10's.", "the path's start": "Si11 8.97 7.89 14.72; Si12 11.17 7.87 15.39; Ge23 7.97 5.86 14.01; Ge24 11.68 5.93 14.02; Si27 8.01 9.88 13.93; Ge28 11.67 9.75 13.92; Si159 6.45 8.79 17.45; Si160 8.43 9.45 18.51; H161 8.92 8.33 19.36; H162 9.50 9.82 17.55; H163 8.13 10.62 19.38; H164 6.62 7.53 16.68; H165 5.42 8.55 18.50; H166 5.94 9.84 16.53", "the saddle": "Si11 8.90 7.91 14.93; Si12 11.25 7.89 15.48; Ge23 8.00 5.88 13.99; Ge24 11.67 5.97 14.03; Si27 8.04 9.86 13.89; Ge28 11.66 9.71 13.91; Si159 6.59 8.05 16.60; Si160 8.77 8.12 17.71; H161 9.51 6.85 17.88; H162 9.57 9.36 17.63; H163 7.86 8.27 18.89; H164 6.07 7.90 15.23; H165 6.11 6.90 17.41; H166 6.12 9.35 17.14", "the path's end": "Si11 8.63 7.92 15.17; Si12 11.04 7.88 15.17; Ge23 7.98 5.92 14.00; Ge24 11.68 5.89 13.98; Si27 8.02 9.83 13.92; Ge28 11.67 9.79 13.87; Si159 7.78 7.95 17.35; Si160 11.88 7.96 17.35; H161 11.56 6.70 18.07; H162 13.36 8.13 17.32; H163 11.28 9.09 18.10; H164 6.30 7.78 17.31; H165 8.36 6.83 18.14; H166 8.09 9.23 18.03"}, "run_times": ["relaxations with the learned potential PET-MAD and D3(BJ) (158 atoms): 51 s on 8 vCPUs (Intel Xeon).", "search for the step's paths with the learned potential PET-MAD and D3(BJ) (166 atoms): 5,098 s on 16 vCPUs (AMD EPYC).", "r²SCAN+rVV10 relaxation in our DFT code, with the learned potential PET-MAD choosing the steps, 5 runs (158 to 166 atoms): 112 to 227 s each on 16 vCPUs (AMD EPYC, Intel Xeon).", "r²SCAN+rVV10 single point in our DFT code, with a search for lower electronic states, 8 runs (158 to 166 atoms): 155 to 427 s each on 16 vCPUs (AMD EPYC, Intel Xeon).", "r²SCAN+rVV10 relaxation of a molecule in our DFT code, with the learned potential PET-MAD choosing the steps (8 atoms): 16 s on 8 vCPUs (AMD EPYC).", "r²SCAN+rVV10 single point of a molecule in our DFT code, with a search for lower electronic states (8 atoms): 25 s on 8 vCPUs (AMD EPYC).", "r²SCAN+rVV10 search for saddles and their ends in our DFT code, with the learned potential PET-MAD choosing the steps (166 atoms): 3,438 s on 16 vCPUs (Intel Xeon).", "rev-vdW-DF2 single point of a molecule in our DFT code, with a search for lower electronic states (8 atoms): 11 s on 8 vCPUs (AMD EPYC).", "RPBE single point of a molecule in our DFT code, with a search for lower electronic states (8 atoms): 6 s on 8 vCPUs (AMD EPYC).", "HSE06-D3(BJ) single point of a molecule in our DFT code, with a search for lower electronic states (8 atoms): 13 s on 8 vCPUs (AMD EPYC).", "ωB97M-V single point of a molecule in our DFT code, with a search for lower electronic states (8 atoms): 54 s on 8 vCPUs (AMD EPYC).", "rev-vdW-DF2 single point in our DFT code, with a search for lower electronic states (158 atoms): 152 s on 16 vCPUs (AMD EPYC).", "RPBE single point in our DFT code, with a search for lower electronic states (158 atoms): 117 s on 16 vCPUs (AMD EPYC).", "HSE06-D3(BJ) single point in our DFT code, with a search for lower electronic states (158 atoms): 29 s on one H200.", "ωB97M-V single point in our DFT code, with a search for lower electronic states (158 atoms): 92 s on one H200.", "rev-vdW-DF2 single points on 3 structures in our DFT code, with a search for lower electronic states (166 atoms): 463 s on 16 vCPUs (AMD EPYC).", "RPBE single points on 3 structures in our DFT code, with a search for lower electronic states (166 atoms): 450 s on 16 vCPUs (Intel Xeon).", "HSE06-D3(BJ) single points on 3 structures in our DFT code, with a search for lower electronic states (166 atoms): 103 s on one H200.", "ωB97M-V single points on 3 structures in our DFT code, with a search for lower electronic states (166 atoms): 285 s on one H200.", "r²SCAN+rVV10 force constants by finite differences in our DFT code, 4 runs (158 to 166 atoms): 953 to 3,313 s each on 16 vCPUs (AMD EPYC, Intel Xeon).", "r²SCAN+rVV10 force constants by finite differences in our DFT code (8 atoms): 80 s on 8 vCPUs (AMD EPYC)."]}